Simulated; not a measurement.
{"formula": "ZnGa2O4", "space_group": "Fd-3m", "property": "infrared spectrum", "method": {"name": "r²SCAN, from the harmonic vibrations at Γ and the Born charges", "program": "dft", "known_error": "In our tests of r²SCAN on 200 measured infrared and Raman lines of 41 crystals, half of the frequencies were within 1.6% and nine in ten within 7%, soft ones worst, but no intensity was compared with a measurement."}, "notes": ["By symmetry, the optical modes are A1g + Eg + 3T2g, seen in Raman spectra alone; 4T1u, seen in infrared spectra alone; and 2A2u + 2Eu + T1g + 2T2u, seen in neither.", "The lines are at their harmonic, transverse frequencies. Stability away from Γ wasn't calculated. Only some are described one by one, mostly the strongest. Intensities are areas, averaged over directions and for a mole of the formula as it's written. A relative one has the largest as 100, and is null where symmetry forbids the line. Only the main shares of the kinetic energy are given. A line with no motion named may still stretch bonds.", "The remaining notes are on the crystal's structure and ground state.", "The gap in r²SCAN is typically 20 to 30% too narrow, by our tests."], "caution": "The crystal's structure or ground state is in some doubt; see the notes after the results.", "values": {"infrared_active_lines": 4, "strongest_line_cm-1": 394, "its_intensity_km_per_mol": 3082, "total_intensity_km_per_mol": 4299, "highest_polar_longitudinal_frequency_cm-1": 669, "lines": [{"frequency_cm-1": 133, "symmetry": "T2u", "relative_intensity": null, "raman_active": false, "kinetic_energy": "Ga 94%"}, {"frequency_cm-1": 330, "symmetry": "T1u", "relative_intensity": 21, "raman_active": false, "kinetic_energy": "Ga 71%, Zn 19%"}, {"frequency_cm-1": 394, "symmetry": "T1u", "relative_intensity": 100, "raman_active": false, "kinetic_energy": "O 66%, Ga 33%", "motion": "stretches Ga–O"}, {"frequency_cm-1": 558, "symmetry": "T1u", "relative_intensity": 17, "raman_active": false, "kinetic_energy": "O 91%", "motion": "stretches Ga–O and Zn–O"}, {"frequency_cm-1": 709, "symmetry": "A1g", "relative_intensity": null, "raman_active": true, "kinetic_energy": "O 100%", "motion": "stretches Zn–O and Ga–O"}], "all_absorbing_lines_cm-1": [174, 330, 394, 558], "their_relative_intensities": [1, 21, 100, 17]}, "structure": {"origin_choice": 2, "cell": {"a": 8.328}, "sites": [["Zn", "8a", 0.125, 0.125, 0.125], ["Ga", "16d", 0.5, 0.5, 0.5], ["O", "32e", 0.2616, 0.2616, 0.2616]], "relaxed_in": "r²SCAN", "starting_structure": "a calculated one from the Materials Project"}, "measured": ["The measured highest Raman-active phonon that isn't an LO mode is 714 cm⁻¹, by Raman scattering (quoted by Stokey et al., Applied Physics Letters, 2020).", "A measured frequency includes anharmonicity, which a harmonic one leaves out, and a mode that the measurement doesn't see can lie higher."], "ground_state": {"method": "r²SCAN", "program": "dft", "energy_above_hull_meV_per_atom": 0, "magnetic_order": "none"}, "notes_on_the_results": {"notes": ["The Born charges, as means over directions and each element's atoms, are 2.24 for Zn, 3.09 for Ga and −2.10 for O. A flat surface's strongest phonon polariton, at which the permittivity is −1, lies at 633 cm⁻¹.", "The remaining notes are on the crystal's structure and ground state.", "Learned potentials relaxed some other structures of this formula and put them higher, and DFT didn't calculate them, so one may still be lower."]}, "run_times": {"this_property": ["r²SCAN DFPT Γ-point phonons, permittivity and Born charges with their ground state (14 atoms, 4×4×4 k-mesh, 6×6×6 k-mesh for the field's response in a reduced basis): 4.8 min on 16 vCPUs (Intel Xeon)."]}}